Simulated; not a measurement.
{"formula": "TaV2Ga", "space_group": "P4/mmm", "property": "magnetocrystalline anisotropy and orbital moments", "method": {"name": "r²SCAN with spin–orbit coupling, in the projected form, by second variation, summed by tetrahedra", "program": "dft", "known_error": "On 20 ferromagnetic metals in our tests, given their measured structures and orders, it had the measured easy direction for 16 and the anisotropy constant within a factor of two for 10, but another order can reverse its sign. r²SCAN has no unique form for spins that can tilt. On 60 random magnets with small cells, in the DFT code but with smearing, older PAW data and coarser k-meshes, the spin–orbit part in its multicollinear form, which we trust less, differed from the projected form's by a median of 21%, and had the other sign for 6. In the projected form, second variation came within 10% of self-consistent runs for 56 of the 58 of those that had both."}, "notes": ["With so heavy an element, second variation can be a third off a self-consistent result.", "The anisotropy is for 0 K, and includes the dipolar energy. We haven't tested the orbital moments against measurements.", "The remaining notes are on the crystal's structure and ground state.", "r²SCAN can give a metal moments that are too large, or that the real one lacks, and can choose the wrong order.", "r²SCAN's large moments on V made several metals' volumes over 5% too large in our tests."], "values": {"anisotropy_constant_MJ_per_m3": 2.12, "anisotropy_energy_meV_per_magnetic_atom": 0.4, "easy_axis": "c", "direction_is_clear_of_the_k_point_error": true, "orbital_moments_μB": {"spins along c": {"V": -0.081}, "spins along a": {"V": -0.065}}}, "structure": {"cell": {"a": 3.208, "c": 5.915}, "sites": [["Ta", "1a", 0, 0, 0], ["V", "2h", 0.5, 0.5, 0.2529], ["Ga", "1b", 0, 0, 0.5]], "relaxed_in": "r²SCAN", "starting_structure": "a calculated one from the Alexandria database"}, "ground_state": {"method": "r²SCAN", "program": "dft", "energy_above_hull_meV_per_atom": 59, "magnetic_order": "antiferromagnetic"}, "notes_on_the_results": {"notes": ["In the calculated order, spins are opposed in all of the V–V pairs at 2.92 Å and in all at 2.99 Å. The real crystal's pattern can be another.", "Spin–orbit coupling is added to the collinear state by second variation. In r²SCAN the spin moments within atomic spheres are V ±1.60 μB.", "The easy axis is c. Spins at right angles to it, along a, cost 0.40 meV per magnetic atom more, so K = 2.12 MJ/m³, to within about 0.10 from the k-points and how they are summed.", "In meV per magnetic atom, the energy along a less that along c is made of +0.399 from spin–orbit coupling in second variation with smearing, +0.009 from removing the smearing and −0.005 from the dipolar fields between the atoms (without a sample's shape). Half the change in each element's spin–orbit energy is Ta +0.428, V +0.061, Ga −0.037. That splits what two elements cause together equally between them, and would add up to the first part if second order were exact.", "Orbital moments are means over a site's atoms, projected on orthogonalised (Löwdin) atomic orbitals, in second variation, and positive where parallel to the atom's spin.", "The dipolar part is summed over the spin density of the run without spin–orbit coupling. It leaves out each atom's field on itself, taking an atom to be all the points that lie nearest to it.", "In its projected form, r²SCAN sees the spin density only along the direction that is being tested, so a tilt of the spins away from that direction has no exchange field.", "The finest k-mesh has 3,072 points. The directions' energies are summed on it by tetrahedra, which have no smearing but converge more slowly with the k-mesh. The density, the spin and orbital moments and the elements' shares have a Gaussian smearing of 0.1 eV. The PAW data and the cutoff, of 429 eV, are the defaults of the DFT code."]}, "run_times": {"this_property": ["r²SCAN single point (8 atoms, 384 k-points, spin-polarised): 38 s on 4 vCPUs (Intel Xeon).", "NumPy and SciPy, dipolar sum over the spin density: 6 s on 4 vCPUs (Intel Xeon).", "r²SCAN single point with force-theorem magnetic anisotropy, continued from the converged state (8 atoms, 384 k-points, 3,072-point k-mesh for the non-self-consistent bands, spin-polarised): 5.8 min on 4 vCPUs (Intel Xeon).", "Together these used 26 vCPU-minutes."]}}